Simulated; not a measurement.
{"formula": "Cu2ZnTeO6", "space_group": "C2/c", "property": "magnetic ordering temperature, exchange couplings and magnons", "method": {"name": "r²SCAN linear response, with a classical Monte Carlo", "program": "The DFT code and UppASD 6.0.2"}, "notes": ["These values belong to the calculated collinear order, which may well not be the real one, and another order would have others.", "The spins are turned slightly, with all the electrons free to relax, and the energy is mapped on E = −Σ J e·e over pairs of unit vectors, so a positive J favours parallel spins.", "The response leaves out the U with which the crystal was relaxed.", "The model leaves out anisotropy, which can hold a collinear order against a small gain.", "The Curie–Weiss temperature is much rougher than an ordering temperature, and can have the wrong sign where couplings compete.", "A coupling's neighbours are the number of such pairs that an atom of its first site has, on average.", "With the same couplings, quantum spins S would have mean-field and Curie–Weiss temperatures (S + 1)/S times as large as these classical ones.", "The values leave out spin–orbit coupling.", "The remaining notes are on the crystal's structure and ground state.", "In our tests on ten oxides and oxychlorides of divalent Cu, the gap in r²SCAN with a U missed measured ones by 0.4 eV on average, and was from 1.0 too narrow to 0.4 too wide.", "r²SCAN+U can choose the wrong magnetic order, or give one to a crystal that really has none."], "caution": "Some of these results are doubtful; see the notes after them.", "values": {"neel_temperature_K": 38, "mean_field_temperature_K": 156, "curie_weiss_temperature_K": -126, "model_keeps_the_order": false, "magnon_bandwidth_meV": null, "mean_spins_with_what_they_induce_μB": {"Cu": 0.9}, "chief_couplings": [{"pair": "Cu–Cu", "distance_Å": 3.23, "neighbours": 1, "spins": "parallel", "J_meV": 0.33}, {"pair": "Cu–Cu", "distance_Å": 3.51, "neighbours": 2, "spins": "opposed", "J_meV": -14.1}, {"pair": "Cu–Cu", "distance_Å": 4.2, "neighbours": 1, "spins": "parallel", "J_meV": -0.19}, {"pair": "Cu–Cu", "distance_Å": 6.27, "neighbours": 1, "spins": "opposed", "J_meV": -8.0}, {"pair": "Cu–Cu", "distance_Å": 6.75, "neighbours": 1, "spins": "parallel", "J_meV": 1.1}, {"pair": "Cu–Cu", "distance_Å": 7.02, "neighbours": 2, "spins": "parallel", "J_meV": 0.5}, {"pair": "Cu–Cu", "distance_Å": 7.02, "neighbours": 1, "spins": "parallel", "J_meV": 0.0}, {"pair": "Cu–Cu", "distance_Å": 7.59, "neighbours": 1, "spins": "parallel", "J_meV": 1.2}, {"pair": "Cu–Cu", "distance_Å": 7.59, "neighbours": 2, "spins": "parallel", "J_meV": 0.0}]}, "structure": {"cell": {"a": 9.777, "b": 7.596, "c": 7.013, "beta": 105.1}, "sites": [["Cu", "8f", 0.1711, -0.008, 0.0693], ["Zn", "4e", 0, 0.347, 0.25], ["Te", "4e", 0, 0.7415, 0.25], ["O", "8f", -0.0207, 0.2058, 0.0156], ["O", "8f", 0.131, 0.449, 0.8188], ["O", "8f", 0.1539, 0.0901, 0.8164]], "relaxed_in": "r²SCAN+U (U = 3 eV on Cu)", "starting_structure": "a calculated one from the Alexandria database"}, "ground_state": {"method": "r²SCAN+U", "program": "dft", "energy_above_hull_meV_per_atom": 48, "magnetic_order": "antiferromagnetic"}, "notes_on_the_results": {"notes": ["In this calculation it is an insulator.", "All of one atom's couplings add up to: Cu +40.0 meV. In such a sum each counts as positive where it favours this order. The model fades them out between 7 and 14 Å, and each sum is of the faded ones, though the chief couplings are given whole. In the model, parallel spins lie 36 meV per spin above this order, with the structure held.", "Cooled in UppASD, the model ends in a spiral or canted state, 0.10 meV per spin below this order. That gain is 0.5% of the cooled state's energy. In that state the Cu–Cu pairs at 7.02 Å that are parallel in this order have a mean cosine of +0.56, and the Cu–Cu pairs at 7.59 Å that are parallel in this order have a mean cosine of −0.21.", "In a classical Monte Carlo (UppASD) the cooled state orders at 38 K, against 156 K in mean field. That state isn't the collinear order that was calculated, but is nearly level with it and has no net moment either, so its temperatures are taken for the crystal's. In one direction its order has next to no stiffness, since its layers or chains are hardly coupled or since couplings cancel, and a lone layer or chain of such spins never quite orders. So the Monte Carlo's figure is only an estimate: the temperature at which the order spreads across the finite sample that was simulated, or across one of its layers. Whether and where the real crystal orders would depend on its anisotropy and on quantum fluctuations, which are left out.", "The response is on a k-mesh of 84 points, with a smearing of 0.05 eV.", "On Cu, r²SCAN's magnons are probably too high, as Sr₂CuO₂Cl₂'s are by nearly half.", "The remaining notes are on the crystal's structure and ground state.", "The crystal's relaxation moved far from the starting structure."]}, "run_times": {"this_property": ["r²SCAN single point (20 atoms, 60 k-points, spin-polarised, light settings): 24 s on 16 vCPUs (AMD EPYC).", "r²SCAN single point with exchange couplings (20 atoms, 84 k-points, spin-polarised): 4.3 min on 16 vCPUs (Intel Xeon).", "UppASD, classical Heisenberg Monte Carlo temperature scan with the model's ground state (4 spins and 366 couplings per cell, supercells of some thousands of spins): 5.3 min on 2 vCPUs (AMD EPYC).", "Together these used 86 vCPU-minutes."]}}